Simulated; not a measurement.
{"material": "amorphous Si₈₂Ca₁₈ oxide", "family": "silicate glasses and oxynitrides", "design": {"base": "Si", "second": "Ca", "second_percent": 18, "third": null, "third_percent": 0, "fourth": null, "fourth_percent": 0, "nitrogen": 0}, "nominal_atomic_percent": {"Ca": 6.38, "O": 64.54, "Si": 29.08}, "method": "One cell of this glass, which learned potentials quenched from the melt and DFT then relaxed. One cell's values scatter about the glass's. Springs kept the hot anions from pairing. So fast a quench leaves more disorder than a real glass has, and the composition may really crystallise or unmix. VASP then calculated the cells in r²SCAN+rVV10 at one k-point, without spin. A cell counts as relaxed if no force is over 0.15 eV/Å. A learned potential proposes how the ions follow a strain or a field, and directions in which it slides are pinned. That can leave one cell's modulus a fifth too high. The moduli are Voigt's averages, an upper bound. Neighbours are counted within 1.32 times the cation's usual distance to its three nearest anions, and their means are over the cations. The mean bond length averages each kind of bond's median. The formation energy is from the elements' crystals and molecules, whose runs had their own cutoff and k-meshes, with no correction. The electrons' responses are plain r²SCAN's. The spectrum is of independent electrons on a finer mesh, with the empty bands raised by HSE06's shift. Tauc's line is fitted where α is 30,000 to 200,000 per cm, and no gap is given where it ends well below the cells' lowest transitions. The index is at 633 nm, from ε∞ in a finite field, with that spectrum's dispersion.", "check_against_measurements": {"summary": "Against measurements on dense films and bulk glasses of oxides and oxynitrides, this method's mean error, and its root-mean-square error in a change, were: density 1% low and 5% (45 cases); Young's modulus 18% low and 21% (29 cases); index 1% high and 3% (34 cases); dielectric constant κ 3% low and 37% (76 cases); Tauc gap 13% low and 23% (31 cases, and 1 with no value). Over amorphous materials of all sorts, they were 1% high and 2% for 50 bond lengths, and 1% high and 13% for 53 coordination numbers. No formation energy or thermal conductivity was compared.", "properties": {"density": {"bar": "met", "least_change_taken_as_resolved": "12%"}, "Young's modulus": {"bar": "missed, with an error in a change of 21% (23% among films), against a bar of 11% and 64% for predicting no change", "least_change_taken_as_resolved": "26%"}, "refractive index": {"bar": "missed, with an error in a change of 4.1% among films, against a bar of 3.5% and 19% for predicting no change", "least_change_taken_as_resolved": "7%"}, "dielectric constant κ": {"bar": "missed, with an error in a change of 37% (45% among films), against a bar of 15% and 90% for predicting no change", "least_change_taken_as_resolved": "45%"}, "Tauc gap": {"bar": "missed, with an error in a change of 23%, against a bar of 9% and 39% for predicting no change", "least_change_taken_as_resolved": "26%"}, "mean bond length": {"bar": "missed, with an error in a change of 2.7% among films, against a bar of 2% and 22% for predicting no change", "least_change_taken_as_resolved": "4%"}, "mean coordination number": {"bar": "missed, with an error in a change of 13% (15% among films), against a bar of 10% and 69% for predicting no change", "least_change_taken_as_resolved": "17%"}}}, "atoms_in_the_cell": {"Ca": 7, "O": 65, "Si": 29}, "density_g_per_cm3": 2.509, "youngs_modulus_gpa": 85.04, "mean_coordination": 4.361, "mean_bond_length_angstrom": 1.809, "formation_energy_ev_per_atom": -3.046, "bulk_modulus_gpa": 55.177, "shear_modulus_gpa": 34.204, "failures": [], "structure_from_the_learned_potential": {"cubic_cell_side_angstrom": 11.237, "positions_angstrom": {"Ca": [[5.257, 3.786, 3.238], [6.481, 10.345, 1.829], [0.549, 3.986, 4.347], [8.533, 7.927, 0.963], [5.624, 2.239, 11.214], [3.595, 4.339, 10.551], [8.519, 4.614, 1.834]], "O": [[11.11, 0.935, 3.028], [10.427, 3.446, 2.525], [1.639, 1.244, 8.671], [9.186, 8.391, 4.885], [2.657, 0.039, 10.92], [7.431, 2.932, 3.161], [10.765, 10.491, 5.023], [0.929, 3.152, 7.295], [10.969, 0.659, 7.266], [6.855, 2.335, 9.18], [8.892, 0.755, 8.764], [5.023, 2.519, 5.545], [6.582, 10.915, 8.754], [6.58, 0.783, 4.352], [3.763, 2.248, 9.939], [8.73, 6.842, 8.655], [2.461, 3.833, 3.325], [9.384, 9.889, 7.203], [2.122, 5.003, 8.878], [4.074, 10.606, 1.892], [10.87, 10.378, 9.409], [5.698, 7.195, 4.066], [7.146, 6.587, 6.391], [9.15, 5.835, 11.122], [9.628, 5.741, 6.546], [2.483, 6.326, 10.933], [8.578, 10.128, 0.676], [3.085, 9.376, 6.803], [7.701, 4.572, 8.054], [3.976, 3.015, 1.396], [5.162, 10.383, 10.83], [1.276, 2.409, 1.299], [1.244, 8.276, 9.823], [1.569, 7.599, 1.823], [8.849, 6.62, 2.827], [1.635, 10.059, 2.739], [11.136, 8.105, 6.482], [8.38, 0.388, 2.65], [9.968, 8.143, 10.431], [1.002, 5.612, 6.488], [7.095, 1.399, 6.828], [0.507, 1.828, 5.335], [4.638, 7.283, 6.488], [6.383, 8.142, 1.713], [2.828, 1.274, 3.067], [3.482, 10.403, 4.469], [5.318, 5.0, 5.345], [9.184, 1.488, 4.786], [2.418, 0.72, 6.376], [3.322, 8.711, 0.256], [4.935, 8.796, 8.619], [3.931, 11.193, 8.705], [3.086, 4.179, 6.45], [2.784, 7.217, 8.311], [10.0, 1.407, 0.751], [5.894, 4.393, 10.271], [7.298, 1.109, 0.527], [5.228, 3.941, 7.818], [0.048, 6.166, 9.327], [0.321, 9.667, 0.596], [4.978, 11.198, 6.306], [10.946, 6.446, 4.455], [10.601, 8.533, 2.735], [4.09, 6.749, 1.857], [6.296, 5.422, 2.18]], "Si": [[10.995, 2.09, 1.87], [2.893, 7.32, 0.941], [6.468, 3.906, 8.874], [3.7, 10.247, 0.331], [1.669, 6.684, 9.442], [4.647, 3.894, 6.345], [10.693, 0.846, 4.596], [3.422, 10.763, 6.056], [2.936, 10.929, 3.072], [7.373, 1.028, 8.379], [1.106, 1.509, 7.053], [10.117, 9.284, 5.892], [7.942, 1.527, 3.722], [5.742, 6.589, 5.556], [8.685, 0.455, 0.996], [9.805, 6.591, 9.885], [10.977, 6.532, 6.104], [5.176, 10.292, 9.166], [3.827, 8.167, 7.578], [9.848, 7.448, 3.703], [5.907, 1.143, 5.774], [5.68, 6.881, 2.415], [1.791, 4.485, 7.394], [10.045, 11.019, 8.201], [0.01, 9.138, 10.34], [0.719, 8.978, 1.989], [8.258, 5.953, 7.401], [2.612, 2.679, 2.232], [2.927, 0.962, 9.539]]}}, "structure_relaxed_by_dft": {"cubic_cell_side_angstrom": 11.221, "positions_angstrom": {"Ca": [[5.248, 3.783, 3.238], [6.466, 10.331, 1.812], [0.556, 4.001, 4.349], [8.497, 7.897, 0.939], [5.625, 2.249, 11.205], [3.583, 4.338, 10.558], [8.51, 4.601, 1.83]], "O": [[11.096, 0.924, 3.011], [10.422, 3.441, 2.529], [1.637, 1.254, 8.653], [9.156, 8.383, 4.884], [2.647, 0.051, 10.904], [7.417, 2.924, 3.149], [10.757, 10.472, 5.013], [0.911, 3.155, 7.274], [10.956, 0.658, 7.245], [6.832, 2.337, 9.174], [8.889, 0.781, 8.765], [5.018, 2.507, 5.54], [6.587, 10.896, 8.752], [6.576, 0.771, 4.345], [3.767, 2.259, 9.922], [8.725, 6.842, 8.636], [2.465, 3.833, 3.324], [9.343, 9.899, 7.189], [2.12, 4.988, 8.872], [4.072, 10.597, 1.895], [10.845, 10.362, 9.393], [5.692, 7.188, 4.054], [7.143, 6.576, 6.374], [9.134, 5.807, 11.1], [9.622, 5.721, 6.535], [2.47, 6.321, 10.924], [8.583, 10.098, 0.668], [3.07, 9.363, 6.812], [7.692, 4.568, 8.048], [3.982, 3.002, 1.399], [5.149, 10.361, 10.821], [1.286, 2.395, 1.293], [1.246, 8.268, 9.782], [1.545, 7.574, 1.836], [8.824, 6.615, 2.815], [1.636, 10.043, 2.742], [11.107, 8.105, 6.488], [8.374, 0.386, 2.633], [9.964, 8.117, 10.426], [1.012, 5.618, 6.479], [7.093, 1.395, 6.822], [0.517, 1.826, 5.318], [4.637, 7.279, 6.474], [6.364, 8.131, 1.696], [2.832, 1.274, 3.079], [3.483, 10.376, 4.472], [5.312, 4.991, 5.337], [9.174, 1.482, 4.775], [2.425, 0.728, 6.363], [3.294, 8.705, 0.275], [4.937, 8.78, 8.611], [3.934, 11.187, 8.696], [3.075, 4.162, 6.436], [2.798, 7.189, 8.304], [9.986, 1.411, 0.737], [5.881, 4.403, 10.27], [7.28, 1.084, 0.511], [5.217, 3.941, 7.811], [0.05, 6.151, 9.304], [0.335, 9.653, 0.591], [4.979, 11.168, 6.305], [10.927, 6.456, 4.449], [10.571, 8.537, 2.735], [4.078, 6.737, 1.865], [6.286, 5.407, 2.17]], "Si": [[10.985, 2.085, 1.859], [2.876, 7.307, 0.955], [6.454, 3.912, 8.869], [3.684, 10.238, 0.337], [1.67, 6.67, 9.426], [4.638, 3.885, 6.337], [10.684, 0.841, 4.583], [3.419, 10.744, 6.057], [2.937, 10.912, 3.078], [7.366, 1.034, 8.378], [1.106, 1.513, 7.031], [10.089, 9.28, 5.89], [7.934, 1.518, 3.71], [5.737, 6.582, 5.543], [8.678, 0.445, 0.978], [9.793, 6.573, 9.867], [10.964, 6.531, 6.1], [5.175, 10.278, 9.158], [3.828, 8.152, 7.57], [9.819, 7.447, 3.697], [5.904, 1.131, 5.77], [5.671, 6.869, 2.408], [1.786, 4.478, 7.383], [10.026, 11.017, 8.189], [0.014, 9.125, 10.321], [0.71, 8.969, 1.992], [8.251, 5.943, 7.387], [2.616, 2.672, 2.235], [2.923, 0.973, 9.525]]}}, "run_times": ["melt and quench on the learned potential PET-MAD-S 1.6 (with VASP's single points, to correct its pressure), 6 runs (99 to 101 atoms): 4,565 to 6,835 s each on 4 vCPUs (AMD EPYC, Intel Xeon).", "r²SCAN+rVV10 relaxation in VASP, 6 runs (99 to 101 atoms): 615 to 2,117 s each on 16 vCPUs (AMD EPYC).", "r²SCAN response to a field in VASP, 4 runs (99 to 101 atoms): 809 to 2,072 s each on 16 vCPUs (AMD EPYC, Intel Xeon).", "r²SCAN+rVV10 force constants in VASP, 4 runs (99 to 101 atoms): 473 to 941 s each on 16 vCPUs (AMD EPYC, Intel Xeon).", "r²SCAN+rVV10 elastic constants in VASP, 6 runs (99 to 101 atoms): 702 to 1,150 s each on 16 vCPUs (AMD EPYC, Intel Xeon).", "HSE06 levels in VASP, 4 runs (99 to 101 atoms): 124 to 231 s each on 16 vCPUs (AMD EPYC).", "r²SCAN optical spectrum in VASP, 4 runs (99 to 101 atoms): 560 to 824 s each on 16 vCPUs (AMD EPYC).", "r²SCAN response to a field in VASP (again, by damped steps, as the Born charges had missed their sum rule) (99 atoms): 1,522 s on 16 vCPUs (AMD EPYC)."]}